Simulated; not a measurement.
{"formula": "Tb5Ga3", "space_group": "I4/mcm", "property": "Bader charges", "method": {"name": "r²SCAN, with Bader's analysis of the density", "program": "our DFT code", "known_error": "In our tests on ten compounds of lanthanides with 4f in the core, our DFT code's charge on the lanthanide was 0.03 to 0.08 e higher than VASP's, and no other element's differed by more."}, "notes": ["Sites are numbered by element in the order of the structure's list, and are given only where an element's atoms differ by 0.05 e or more.", "A Bader charge is not an oxidation state: in a salt it's usually smaller, and in an alloy it also counts how the atoms share the space.", "Our own script averages the atoms' charges, and gives any maximum of the density on a bond between two like atoms of a non-metal or metalloid to those atoms.", "Electrons between the atoms, as in an electride, count as an atom's unless the density has a maximum there.", "The remaining notes are on the crystal's structure and ground state.", "Tb is calculated as trivalent, with its 4f electrons held in the core, so their moment and levels are left out. Its PAW file is pslibrary's, regenerated with an added f projector that was set by agreement with VASP."], "caution": "The crystal's structure or ground state is in some doubt; see the notes after the results.", "values": {"mean_charges_e": {"Tb": 1.18, "Ga": -1.97}, "charges_of_unlike_sites_e": {"Tb1": 1.26, "Tb2": 1.16, "Ga1": -2.29, "Ga2": -1.81}, "mean_basin_volumes_Å3": {"Tb": 22.1, "Ga": 32.1}}, "structure": {"cell": {"a": 7.637, "c": 14.173}, "sites": [["Tb", "4c", 0, 0, 0], ["Tb", "16l", 0.1712, 0.6712, 0.1471], ["Ga", "4a", 0, 0, 0.25], ["Ga", "8h", 0.3797, 0.8797, 0]], "relaxed_in": "r²SCAN", "starting_structure": "a calculated one from the Materials Project"}, "ground_state": {"method": "r²SCAN", "program": "our DFT code", "energy_above_hull_meV_per_atom": 14, "magnetic_order_without_4f_moments": "ferromagnetic", "kind_of_order_is_decided_in_this_method": false}, "notes_on_the_results": {"notes": ["The remaining notes are on the crystal's structure and ground state.", "The magnetic order is undecided, since the lowest states are too close to rank with confidence. DFT often gives a metal weak moments, outside its 4f shells, that the real one lacks, so this one's may not be real.", "Its lanthanide's own metal may have a lower magnetic order or stacking than we have counted, which could raise the energy above the hull slightly."]}, "run_times": {"this_property": ["Our DFT code, r²SCAN single point with Bader charges, 2 runs (16 atoms, 245 k-points, spin-polarised): 67 to 72 s each on 16 vCPUs (AMD EPYC)."]}}